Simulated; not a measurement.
{"formula": "BaCaLa2Se4", "space_group": "P2/m", "property": "orbital make-up of the electronic states", "method": {"name": "r²SCAN+rVV10, with Löwdin's projections of the states", "program": "our DFT code", "known_error": "In our tests on 61 crystals, our DFT code and VASP agreed within 0.05 eV on a centre and 1 point on a share nine times in ten, but another choice of orbitals often changes a share by 10 to 60% of itself, and typically moves a centre by 0.1 eV, or by 0.3 for an early metal's d and 0.7 for a metal's p."}, "notes": ["Our DFT code projects the states on free atoms' orbitals, made orthogonal by Löwdin's method, and our own script averages over energy, so counts and shares are approximate.", "A shell's centre is the mean energy of the middle 80% of its filled states, over all its element's atoms, and its marks are the means around their 10% and 90% points. Its count includes its share of the bonds, so a formally empty shell has one too.", "Energies are from the Fermi level, and states are counted down to −12 eV, or −17 for Ba 5p, La 5d and Se 4p. A shell may have gaps between its marks, so its centre is a mean and needn't be a level. Weight in a distant band can pull a mark far out, and the centre too.", "Densities of states are of both spins, and are converged to about 5%, except beside narrow peaks and in dips. Those at the Fermi level are averaged over about 0.1 eV, so beside a steep edge they take in its tail.", "The rest of the states lies in shells that aren't named, such as most elements' outer s, or in no orbital, as between the atoms. Most metals' empty p shells aren't projected on, so their neighbours' counts and shares take in part of that weight.", "The empty d shells of Ba and Ca are projected on for the shares, and not for the counts.", "The d shells of Ba, Ca and La are wide enough to take in part of the neighbours' states, so their weight in the filled states and at the Fermi level can be too high.", "The f shell of La is empty in the free atom, so its count is mixed in from other states, and its weight in the filled states and at the Fermi level depends much on the projection.", "These states are calculated without spin–orbit coupling, which would split Ba 5p and Se 4p."], "values": {"filled_shells": {"Ba 5p": {"electrons_per_atom": 6.0, "centre_eV": -14.05, "lower_mark_eV": -15.0, "upper_mark_eV": -12.8}, "La 5d": {"electrons_per_atom": 2.1, "centre_eV": null, "lower_mark_eV": null, "upper_mark_eV": -0.2}, "La 4f": {"electrons_per_atom": 0.2, "centre_eV": -2.78, "lower_mark_eV": -4.5, "upper_mark_eV": -0.1}, "Se 4p": {"electrons_per_atom": 4.9, "centre_eV": -4.14, "lower_mark_eV": -5.1, "upper_mark_eV": -3.4}}, "states_at_the_fermi_level_per_eV_per_atom": 0.44, "mean_states_per_eV_per_atom_in_ranges_from_the_fermi_level": {"−1.5 to 0 eV": 0.17, "−0.3 to 0 eV": 0.41, "0 to 0.3 eV": 0.45, "0 to 1.5 eV": 1.65}, "shares_at_the_fermi_level_percent": {"La 5d": 58, "Ba 5d": 14, "La 4f": 9, "Ca 3d": 7, "Se 4p": 7, "the rest": 5}, "states_at_the_fermi_level_per_eV_per_atom_of_its_element": {"Ba 5d": 0.48, "Ca 3d": 0.25, "La 5d": 1.03, "La 4f": 0.16, "Se 4p": 0.06}}, "structure": {"cell": {"a": 7.542, "b": 4.326, "c": 7.605, "beta": 109.03}, "sites": [["Ba", "1a", 0, 0, 0], ["Ca", "1e", 0.5, 0.5, 0], ["La", "1f", 0, 0.5, 0.5], ["La", "1g", 0.5, 0, 0.5], ["Se", "2m", 0.2628, 0, 0.7505], ["Se", "2n", 0.2662, 0.5, 0.2599]], "relaxed_in": "r²SCAN+rVV10", "starting_structure": "a calculated one from the Alexandria database"}, "ground_state": {"method": "r²SCAN+rVV10", "program": "our DFT code", "energy_above_hull_meV_per_atom": 72, "magnetic_order": "none"}, "notes_on_the_results": {"notes": ["Part of La 5d lies far down, among the s bands, which pull its lower mark down to −10.2 eV, and can pull its centre too, which comes out at −3.46 eV, so neither is given as a value.", "Within 1.5 eV of the Fermi level the density of states, per eV and atom and averaged over about 0.1 eV, is highest (4.95) at +1.25 eV. Unaveraged, it is under 0.002, as in a gap or a very light band, from about −2.96 to −1.11 eV."]}, "run_times": {"this_property": ["Our DFT code, r²SCAN+rVV10 single point with density of states, 2 runs (8 atoms, 200 k-points, 1,215-point k-mesh for the density of states): 41 to 43 s each on 16 vCPUs (AMD EPYC).", "Of these, the runs added for the analysis of the shells (methods run: r²SCAN+rVV10) used 11 vCPU-minutes.", "Of these, the runs added for the analysis of the Fermi level (methods run: r²SCAN+rVV10) used 11 vCPU-minutes.", "A calculation may also rest on runs that weren't added for it."]}}